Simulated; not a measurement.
{"formula": "MgV2O6", "space_group": "C2/m", "property": "core-level shift in X-ray photoemission", "of": {"line": "V 2p", "reference": "vanadium, in space group 229"}, "method": {"name": "r²SCAN without spin–orbit coupling, with a core electron taken out of one atom in a supercell of 54 atoms, and the valence electrons relaxed (ΔSCF). Our own script subtracts the reference crystal's result", "program": "VASP 6.6.1, with our DFT code and pydefect 0.10.1 for a charged supercell's images", "known_error": "In our tests on 16 lines of oxides with a gap, 11 shifts were 0.4 to 1.5 eV above the measured ones, by 1.1 on average, and the others, which were Ti's and those of the narrow-gap Bi₂O₂Se, were up to 0.8 below them."}, "notes": ["The hole leaves the supercell charged. The screening part includes a correction of +0.53 eV for its periodic images, with the electrons' permittivity of 3.9 to 5.5 that our DFT code gives in r²SCAN.", "Counted from the valence band's top, as the known error's measurements of such crystals are too, a shift tells as much of that top as of the atom's charge. Counted from the Fermi level, as most spectra are, the line would lie higher by up to that top's real distance from the conduction band. The top is r²SCAN's, whose error differs between kinds of state, so a small shift between two crystals with unlike tops may be the functional's.", "A positive shift is a higher binding energy than the reference's. The initial-state part is from the level's depth in the ground state, and the screening part is positive where the hole is screened less well than in the reference. Satellites, vibrations and surfaces are left out.", "The level's depth is from the crystal's own cell, and the screening part from two runs of the supercell with the same settings, with the hole and without. There the hole's atom is a species of its own, and the others may have softer PAW files.", "The reference was calculated at its measured structure.", "The remaining notes are on the crystal's structure and ground state.", "A real form can lie above another if it is made at high pressure or temperature. DFT can also misrank two forms, as r²SCAN puts rutile above anatase, and hcp Co above bcc.", "In our tests on thirteen oxides of pentavalent V, the gap in r²SCAN was from 13% narrower than the measured one to 30% wider, and more often wider."], "caution": "The crystal's structure or ground state is in some doubt; see the notes after the results.", "structure": {"cell": {"a": 9.327, "b": 3.439, "c": 6.784, "beta": 111.58}, "sites": [["Mg", "2a", 0, 0, 0], ["V", "4i", 0.1952, 0, 0.6596], ["O", "4i", 0.0416, 0, 0.7267], ["O", "4i", 0.3085, 0, 0.4364], ["O", "4i", 0.3488, 0, 0.8853]], "relaxed_in": "r²SCAN", "starting_structure": "a measured one from the Crystallography Open Database"}, "values": {"binding_energy_from_the_valence_band_top_eV": 514.53, "binding_energy_shift_eV": 2.43, "initial_state_part_eV": 0.62, "screening_part_eV": 1.81, "counted_from": "the valence band's top", "reference_counted_from": "the Fermi level"}, "ground_state": {"method": "r²SCAN", "program": "our DFT code", "energy_above_hull_meV_per_atom": 13, "magnetic_order": "none"}, "notes_on_the_results": {"notes": ["The remaining notes are on the crystal's structure and ground state.", "The crystal lies 13 meV per atom above another structure of this formula, one built by analogy with a form of NiV₂O₆, in space group C2/c."]}, "run_times": {"this_property": ["Our DFT code, r²SCAN DFPT permittivity and Born charges with their ground state (9 atoms, 108 k-points, 108-point k-mesh for the density and further k-points of its own for the field's response): 7 s on 16 vCPUs (AMD EPYC).", "pydefect, image-charge correction: 1 s on 4 vCPUs (AMD EPYC).", "Its runs, timed or not, include those on its reference."]}}